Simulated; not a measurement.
{"formula": "PbPt2O4", "space_group": "P-1", "property": "surface energy and work function", "of": {"face": "(1 0 0)", "terminations": ["O, with O at 0.57 Å and 3 Pt at 0.67 Å beneath it as cut", "O, with PbO at 0.16 Å beneath it as cut"]}, "method": {"name": "r²SCAN on a slab", "program": "dft", "known_error": "In our r²SCAN tests, work functions were 0.2 eV too low on average and up to 0.7 (37 faces of 16 crystals), and five elements' mean surface energies within 21% of measurement; compounds' are untested."}, "notes": ["The surface stress is rough: in our test on one face of a metal, it went from 0.8 to 1.9 N/m with the mesh and the thickness.", "The cut breaks 8.1 Pb–O (2.40 to 2.71 Å) and 5.4 Pt–O (2.00 Å) bonds per nm², for the two new faces together.", "The slab's two sides differ, so its energy and stress are their means, and any pair of numbers is in the order of the terminations.", "The slab is bare and stoichiometric. A learned potential (PET-OMat) chose its cut and starting positions, from which r²SCAN relaxed it, with its middle held. A reconstruction may have been missed, and no other thickness was tried.", "The values leave out spin–orbit coupling."], "caution": "The crystal's structure or ground state is in some doubt; see the notes after the results.", "structure": {"cell": {"a": 5.598, "b": 6.144, "c": 6.684, "alpha": 115.55, "beta": 96.9, "gamma": 109.07}, "sites": [["Pb", "2i", 0.3582, 0.7487, 0.6409], ["Pt", "1a", 0, 0, 0], ["Pt", "1b", 0, 0, 0.5], ["Pt", "1c", 0, 0.5, 0], ["Pt", "1e", 0.5, 0.5, 0], ["O", "2i", 0.0187, 0.36, 0.2233], ["O", "2i", 0.1324, 0.8945, 0.2238], ["O", "2i", 0.3344, 0.3349, 0.6578], ["O", "2i", 0.3731, 0.1563, 0.9962]], "relaxed_in": "r²SCAN", "starting_structure": "a calculated one from the Materials Project", "slab": {"atoms": 42, "thickness_A": 15.1, "surface_cell": {"a": 6.14, "b": 6.68, "gamma": 115.6}}}, "values": {"mean_surface_energy_J_per_m2": 1.16, "work_function_eV": [5.37, 5.06], "mean_tensile_surface_stress_averaged_over_directions_N_per_m": 1.0, "outer_atoms_move_out_from_slab_middle_A": [{"O": -0.04}, {"O": -0.1}]}, "ground_state": {"method": "r²SCAN", "program": "dft", "energy_above_hull_meV_per_atom": 0, "magnetic_order": "none"}, "notes_on_the_results": {"notes": ["The remaining notes are on the crystal's structure and ground state.", "Learned potentials relaxed some other structures of this formula and put them higher, and DFT didn't calculate them, so one may still be lower."]}, "run_times": {"this_property": ["The learned potential PET-OMat, first guess at the structure, which DFT may not use (14 atoms): 11 s on 4 vCPUs (AMD EPYC).", "The learned potential PET-OMat, screening and relaxations of candidate slabs, 3 runs (at most 112 atoms): from 2.2 min (1 face) to 13 min (12 faces) on 16 vCPUs (AMD EPYC), summing to 18 min.", "r²SCAN relaxation in a fixed cell, 4 runs (cell with vacuum): from 74 s (28 atoms, 42 k-points, 6 steps) to 3.6 min (84 atoms, 18 k-points, 10 steps) on 16 vCPUs, summing to 9.3 min.", "r²SCAN relaxation in a fixed cell (42 atoms, 36 k-points, cell with vacuum, 7 steps): 6 s on one H100 GPU.", "r²SCAN single point, 10 runs: from 32 s (28 atoms, 540 k-points) to 4.7 min (84 atoms, 36 k-points, cell with vacuum) on 16 vCPUs, summing to 17 min.", "Together these used 12 vCPU-hours and 6 s of an H100.", "These runs were for 5 cuts of its faces together."]}}